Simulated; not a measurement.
{"formula": "Sc4SnCBi", "space_group": "Cmcm", "property": "relaxed structure and formation energy", "method": {"name": "r²SCAN", "program": "our DFT code", "known_error": "On alloys and other crystals with few anions or none in our tests, it missed measured formation enthalpies by 0.05 eV per atom and volumes by 1.5% on average. Its competing phases and elements may have used any of our builds. Put on one zero, their energies agreed within 0.13 meV per atom in nine of ten, but about one magnetic run in fifty ended in another state."}, "notes": ["A learned potential took the relaxation's first steps, and DFT finished it. No distortion of lower symmetry was looked for, except any that an order of spins or orbitals brings, so the crystal may be unstable against one.", "The values with spin–orbit coupling rest on a further run, with no atom moved. All the others leave it out. In our tests on six compounds, our DFT code and VASP differed by 0.01 eV per atom on average in the coupling's effect on the formation energy.", "The hull is built from a list of measured and predicted phases of these elements, in the same method. Most of those were relaxed by a learned potential and then loosely by DFT, which in a few left the potential's cell as it was.", "In our tests the cohesive energies of 22 transition metals missed by 0.4 eV per atom on average, and a compound carries its elements' errors in proportion.", "Without spin–orbit coupling, which lowers free atoms of Tl, Pb, Bi and Po, the cohesive energy is too high.", "The states at the Fermi level are averaged over about 0.1 eV.", "A label such as Sc1 counts that element's sites, in the structure's order.", "Our list of phases has no other structure of this formula, so none was compared.", "r²SCAN puts grey tin, the reference for Sn, about 0.1 eV per atom too far below white tin, the metal (against the real difference in Mehl et al., arXiv:2010.07168). So a metal's formation energy can be about 0.1 eV too high for each Sn atom, as our fit to measured intermetallics also finds, with a wide scatter. That changes its energy above the hull only where elemental Sn is a competing phase."], "caution": "Some of these results are doubtful; see the notes after them.", "values": {"formation_energy_eV_per_atom": -0.849, "energy_above_hull_meV_per_atom": 35, "cohesive_energy_eV_per_atom": 5.03, "band_gap_eV": 0.0, "states_at_fermi_level_per_eV_per_atom": 0.71, "unenhanced_sommerfeld_coefficient_mJ_per_K2_per_mol_of_atoms": 1.67, "density_g_per_cm3": 5.73, "volume_Å3_per_atom": 21.49, "magnetic_order": "none", "list_of_orders": [{"order": "parallel spins", "energy_meV_per_magnetic_atom": -0.4}, {"order": "no moments", "energy_meV_per_magnetic_atom": 0}], "formation_energy_with_spin_orbit_eV_per_atom": -0.837, "band_gap_with_spin_orbit_eV": 0.0, "states_at_fermi_level_with_spin_orbit_per_eV_per_atom": 0.71, "dimensions_of_bonding": 3, "is_polar": false, "nearest_neighbours_Å": {"Sc–C": 2.24, "Sc–Sn": 3.03, "Sc–Bi": 3.04}, "neighbours": {"Sc1": "1 C at 2.29 Å, 3 Sn (1 at 3.03 and 2 at 3.17 Å), 2 Bi at 3.17 Å and 4 Sc at 3.21 Å", "Sc2": "1 C at 2.26 Å, 3 Bi (1 at 3.04 and 2 at 3.17 Å), 4 Sc at 3.17 Å and 2 Sn at 3.17 Å", "Sc3": "2 C at 2.24 Å (180° apart), 2 Sn at 3.11 Å, 2 Bi at 3.15 Å and 8 Sc (6 at 3.17 and 2 at 3.21 Å)", "Sn": "9 Sc (1 at 3.03, 4 at 3.11 and 4 at 3.17 Å)", "C": "6 Sc (4 at 2.24, 1 at 2.26 and 1 at 2.29 Å) [CSc₆ octahedron]", "Bi": "9 Sc (1 at 3.04, 4 at 3.15 and 4 at 3.17 Å)"}, "lowest_mixture_of_other_formulas": [{"formula": "Sc3SnC", "space_group": "Pm-3m", "share_of_atoms": 0.714, "formation_energy_eV_per_atom": -0.898, "structure_is_from": "the Materials Project"}, {"formula": "ScBi", "space_group": "P6_3/mmc", "share_of_atoms": 0.286, "formation_energy_eV_per_atom": -0.85, "structure_is_from": "our own calculations"}], "energy_above_that_mixture_meV_per_atom": 35}, "structure": {"cell": {"a": 6.339, "b": 14.974, "c": 6.341}, "sites": [["Sc", "4c", 0, 0.0962, 0.25], ["Sc", "4c", 0, 0.3997, 0.25], ["Sc", "8d", 0.25, 0.25, 0], ["Sn", "4c", 0, 0.8938, 0.25], ["C", "4c", 0, 0.249, 0.25], ["Bi", "4c", 0, 0.6025, 0.25]], "relaxed_in": "r²SCAN", "before_relaxation": {"source": "a calculated one from the Alexandria database", "space_group": "Cmcm", "cell": {"a": 6.362, "b": 15.043, "c": 6.36}, "sites": [["Sc", "4c", 0, 0.0968, 0.25], ["Sc", "4c", 0, 0.3989, 0.25], ["Sc", "8d", 0.25, 0.25, 0], ["Sn", "4c", 0, 0.894, 0.25], ["C", "4c", 0, 0.2487, 0.25], ["Bi", "4c", 0, 0.6018, 0.25]]}}, "notes_on_the_results": {"notes": ["The formation energy is relative to hcp Sc (ferromagnetic in r²SCAN, unlike the real metal; the moments lower that metal by about 40 meV per Sc atom), grey Sn, graphite and rhombohedral Bi.", "This is the lowest state found from eight collinear starts. The list's distances and energies, per Sc, are from rougher runs with fewer k-points, on the structure relaxed from parallel spins. With the two compared states relaxed and with the full k-points, the lowest of them loses its moments."]}, "run_times": {"relaxation_and_ground_state": ["The learned potential PET-MAD, first guess at the structure, which DFT may not use (14 atoms): 10 s on 4 vCPUs (AMD EPYC).", "Our DFT code, r²SCAN single point, 2 runs (14 atoms): 16 s (120 k-points, light settings) and 26 s (36 k-points, spin-polarised) on 4 vCPUs (AMD EPYC).", "Our DFT code, r²SCAN single point, 13 runs (14 atoms): from 6 s (288 k-points) to 30 s (288 k-points, spin-polarised) on 16 vCPUs (AMD EPYC), summing to 3.8 min.", "Our DFT code, r²SCAN relaxation, 2 runs (14 atoms, 144 k-points, spin-polarised, 5 steps): 31 to 43 s each on 16 vCPUs (AMD EPYC).", "Our DFT code, r²SCAN single point with band energies (14 atoms, 144 k-points, bands at 166 k-points): 15 s on 16 vCPUs (AMD EPYC).", "Our DFT code, r²SCAN single point with density of states (14 atoms, 72 k-points, 576-point k-mesh for the density of states): 15 s on 16 vCPUs (AMD EPYC).", "Our DFT code, r²SCAN+SOC single point with density of states (14 atoms, 72 k-points, 576-point k-mesh for the density of states): 51 s on 16 vCPUs (AMD EPYC).", "Together these used 1.8 vCPU-hours."]}}